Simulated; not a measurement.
{"formula": "Sr2YTaO6", "space_group": "P2_1/c", "property": "point defect", "of": {"defect": "O vacancy", "site": ["O", "4e", 0.1848, 0.0237, 0.2655]}, "method": {"name": "r²SCAN supercell at one k-point, searched from several starting structures in PBEsol, corrected for its size, and set against HSE06's band edges", "program": "VASP 6.6.1, with our DFT code for the band edges and the permittivity, and pydefect 0.10.1 for the correction", "known_error": "Seven anion vacancies' levels were 0.6 eV from measured ones on average; formation energies were 0.5 eV off for Schottky and Frenkel pairs, nearly all in halides, and a like calculation of neutral oxygen vacancies was 0.8 eV off."}, "notes": ["Charges from +2 to 0 were calculated, in a supercell of 80 atoms whose images lie 11.6 Å apart. There, at one mean-value k-point, away from Γ, VASP relaxed nine defect structures with PBEsol, and then, with r²SCAN, the best at each charge that the defect held. A relaxation stops, often at its first step in the second functional, once it is predicted to gain under 4 meV more in the first or 8 meV in the second, and that gain is counted. One that runs out of steps may have up to 50 meV left. The size correction (after Kumagai and Oba) uses a static permittivity of 24 to 29 by axis. Of three sites it is on the one that is lowest at a charge of +2, by 0.03 and 0.10 eV in PBEsol. Its other charges were started only there, and on another site its levels may differ.", "In such a compound of Ta, HSE06's gap may be too wide as well as too narrow, and the levels' depths err with it. The edges' error also passes into the formation energies of charged states, and of those with a shallow or localised carrier.", "The remaining notes are on the crystal's structure and ground state.", "In a wide-gap oxide of Ti, V, Nb, Ta, Mo or W, the gap in r²SCAN is typically 0 to 15% below the measured edge of absorption, by our tests."], "caution": "Some of these results are doubtful; see the notes after them.", "structure": {"cell": {"a": 5.808, "b": 5.883, "c": 10.069, "beta": 125.03}, "sites": [["Sr", "4e", 0.258, 0.0362, 0.7497], ["Y", "2a", 0, 0, 0], ["Ta", "2d", 0.5, 0, 0.5], ["O", "4e", 0.1848, 0.0237, 0.2655], ["O", "4e", 0.2678, 0.6973, 0.041], ["O", "4e", 0.3502, 0.226, 0.0447]], "relaxed_in": "r²SCAN", "starting_structure": "a measured one from the Crystallography Open Database"}, "values": {"host_band_gap_eV": 5.47, "stable_charges": [2, 1, 0], "further_charges_may_be_stable": true, "transition_levels": [{"charges": "+2/+1", "above_valence_band_eV": 3.5, "below_conduction_band_eV": 1.97}, {"charges": "+1/0", "above_valence_band_eV": 4.45, "below_conduction_band_eV": 1.03}], "formation_energy_with_fermi_level_at_valence_band_top_eV": {"+2": -6.23, "+1": -2.72, "0": 1.73}, "formation_energy_with_fermi_level_in_mid_gap_eV": -0.75, "growth_for_these_energies": {"favours_the_defect": "most", "chemical_potentials_from_elements_at_0_K_eV": {"O": -5.23}, "in_equilibrium_with": ["elemental Ta", "solid SrO from the Materials Project", "solid SrY₂O₄ from the Materials Project"]}, "opposite_growth": {"chemical_potentials_from_elements_at_0_K_eV": {"O": -1.1}, "in_equilibrium_with": ["O₂ gas at 1000 K and 1 bar"], "adds_to_formation_energy_eV": 4.13}, "unpaired_electrons": {"+2": 0, "+1": 1, "0": 0}, "capture_of_a_carrier": {"charge_before": 1, "captures": "hole", "zero_phonon_line_eV": 3.5, "relaxation_energy_eV": 1.13, "mean_phonon_energy_meV": 51, "huang_rhys_factor": 22.3, "classical_barrier_to_nonradiative_capture_eV": 1.25, "emission_peak_if_radiative_eV": 2.38, "emission_width_at_300_K_eV": 0.65}}, "ground_state": {"method": "r²SCAN", "program": "our DFT code", "energy_above_hull_meV_per_atom": 0, "magnetic_order": "none"}, "notes_on_the_results": {"notes": ["Aligned by the mean electrostatic potential, HSE06's valence-band top lies 0.76 eV below r²SCAN's, and its conduction-band bottom 0.29 eV above r²SCAN's, whose gap is 4.42 eV with the supercell's settings. These values leave out spin–orbit coupling, which narrows the ground state's gap by 0.05 eV. Unless it is said below, a deep level stays put while those edges move, so its depth changes by that edge's shift.", "At a charge of +2, its nearest Ta (at first 2.00 Å away) moves about 0.25 Å outwards, and its nearest Y (at first 2.24 Å away) moves about 0.2 Å outwards. At a charge of +1, with one unpaired electron and 48% of the atoms' spin on one Y and one Ta, its nearest Ta (at first 2.00 Å away) moves about 0.1 Å outwards, and its nearest Y (at first 2.24 Å away) moves about 0.05 Å outwards. At a charge of 0, its nearest Ta (at first 2.00 Å away) moves by under 0.05 Å on average, and its nearest Y (at first 2.24 Å away) moves by under 0.05 Å on average.", "At a charge of +1 the defect can capture a hole from the valence-band top, which frees 3.50 eV. The atoms then move, by 3.2 amu^½ Å in mass-weighted distance, and give 1.13 eV to phonons, so the emission peaks at 2.38 eV. Of that relaxation, 0.36 eV is the correction for the cell's size, mostly for the ions' polarisation beyond it. The motion and its forces are only those within the cell. By the forces that set off that motion, the phonons' mean energy is 51 meV, and so the Huang–Rhys factor is 22. That makes the band 0.56 eV wide at half its height in the cold, and 0.65 eV at 300 K. The two states' parabolas cross 1.3 eV up, which is the classical barrier to capture without light. Any error in HSE06's gap passes into these energies. Stiff modes rule the phonons' mean energy, so the Huang–Rhys factor is a lower bound. The hole is taken from its band's edge, though by this method it first traps itself in this crystal, by 0.72 eV, which would lower the zero-phonon line by as much. In our tests in GaN, this method's emission peaks were 0.15 to 0.9 eV too low.", "No run was made at a negative charge, since the search stops where PBEsol shows no level of the defect's own for more electrons, so such a state isn't ruled out.", "O₂ is taken as no richer than at 1000 K and 1 bar, and all else is at 0 K. With the Fermi level less than 3.11 eV above the valence-band top its energy is below zero, so it would form until it had pushed the Fermi level back."]}, "run_times": {"this_property": ["Our DFT code, r²SCAN single point (20 atoms, 36 k-points): 21 s on 4 vCPUs (Intel Xeon).", "Our DFT code, HSE06 single point with band energies (20 atoms, 24 k-points, bands at 4 k-points): 85 s on 16 vCPUs (AMD EPYC).", "Our DFT code, r²SCAN single point with band energies (20 atoms, 64 k-points, bands at 4 k-points): 37 s on 4 vCPUs (Intel Xeon).", "Our DFT code, r²SCAN DFPT Γ-point phonons, permittivity and Born charges with their ground state (20 atoms, 36 k-points, further k-points of its own for the field's response): 33 s on 16 vCPUs (AMD EPYC).", "pydefect, finite-size charge corrections, 10 runs: 2 to 3 s each on 4 vCPUs, summing to 22 s.", "Its runs, timed or not, include those on the perfect crystal, and any on an element, but not those behind its hull of competing phases."]}}